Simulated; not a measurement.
{"formula": "Ti4RhIr3", "space_group": "I4/mmm", "property": "electric field gradients and quadrupole couplings", "method": {"name": "r²SCAN", "program": "dft", "known_error": "These runs use's own PAW data, which differ from the ground state's."}, "notes": ["The gradients are for atoms at rest. Vzz is the tensor's principal value of largest size. A coupling is the size of eQVzz/h, for the isotope's tabulated quadrupole moment Q (Stone, IAEA, INDC(NDS)-0833, 2021). A site's number counts its element's sites in the structure's order.", "Spin–orbit coupling is left out, which can move the gradients at and beside Ir. In our tests it moved some heavy elements' by next to nothing, and Bi's in Bi₂Se₃ by over half."], "caution": "Some of these results are doubtful; see the notes after them.", "structure": {"cell": {"a": 4.144, "c": 13.819}, "sites": [["Ti", "8g", 0, 0.5, 0.1247], ["Rh", "2a", 0, 0, 0], ["Ir", "2b", 0, 0, 0.5], ["Ir", "4e", 0, 0, 0.2483]], "relaxed_in": "r²SCAN", "starting_structure": "a calculated one from the Alexandria database"}, "values": {"sites": {"Ti": {"Vzz_1e21_V_per_m2": 0.54, "asymmetry": 0.28, "isotope": "49Ti", "quadrupole_coupling_size_MHz": 3.2, "highest_NQR_line_MHz": 0.68}, "Rh": {"Vzz_1e21_V_per_m2": 5.23, "asymmetry": 0.0}, "Ir1": {"Vzz_1e21_V_per_m2": 9.17, "asymmetry": 0.0, "Vzz_axis": "along c", "isotope": "191Ir", "quadrupole_coupling_size_MHz": 181, "highest_NQR_line_MHz": 90.5}, "Ir2": {"Vzz_1e21_V_per_m2": 4.47, "asymmetry": 0.0, "Vzz_axis": "along c", "isotope": "191Ir", "quadrupole_coupling_size_MHz": 88.2, "highest_NQR_line_MHz": 44.1}}}, "ground_state": {"method": "r²SCAN", "program": "dft", "energy_above_hull_meV_per_atom": 21, "magnetic_order": "none"}, "notes_on_the_results": {"notes": ["By Löwdin's projections in the DFT code, Ir1's d orbitals hold 8.00 electrons, and dxy + dx²−y² − (dxz + dyz)/2 − dz² is −0.06, with z along the axis of Vzz; Ir2's d orbitals hold 7.99 electrons, and dxy + dx²−y² − (dxz + dyz)/2 − dz² is −0.09, with z along the axis of Vzz. These counts move charge from anions to cations, so they compare only between sites with like neighbours, and to about 0.03 electron. A positive imbalance makes Vzz more positive, but uneven p orbitals, which aren't counted, often outweigh it.", "The gradient at Ir1 and Ir2 is less sure than the known error says.", "At Ti and Rh, a coarser mesh of k-points may change the gradient by up to a quarter, or by 0.04 × 10²¹ V/m² where it is small."]}, "run_times": {"this_property": ["r²SCAN single point with electric field gradients (8 atoms, 3,200 k-points): 50 s on 4 vCPUs (Intel Xeon).", "r²SCAN single point with electric field gradients on a coarser k-mesh as a check (8 atoms, 1,728 k-points): 56 s on 4 vCPUs (Intel Xeon).", "r²SCAN single point (8 atoms, 800 k-points): 16 s on 4 vCPUs (AMD EPYC).", "Together these used 8.1 vCPU-minutes."]}}